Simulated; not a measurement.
{"formula": "NpF4", "space_group": "C2/c", "property": "relaxed structure and formation energy", "method": {"name": "r²SCAN", "program": "dft", "known_error": "On compounds of Pa to Cm in our tests, with or without rVV10, it missed over 50 measured formation enthalpies by 0.07 to 0.08 eV per atom and 147 volumes by 2.2% on average."}, "notes": ["A learned potential took the relaxation's first steps, and DFT finished it. No distortion of lower symmetry was looked for, except any that an order of spins or orbitals brings, so the crystal may be unstable against one.", "The values with spin–orbit coupling rest on a further run, with no atom moved and the spins started along c. All the others leave it out. With Pa to Cm we haven't tested the coupling's effect on the formation energy against measurement, and it can differ much between functionals and between programs.", "The hull is built from a list of measured and predicted phases of these elements, in the same method. Most of those were relaxed by a learned potential and then loosely by DFT, which in a few left the potential's cell as it was.", "In our tests the cohesive energies of Th to Cm missed by up to 1 eV per atom.", "A label such as Np1 counts that element's sites, in the structure's order.", "The formation energy is relative to α-Np and F₂ molecules.", "Our list of phases has no other structure of this formula, so none was compared.", "A partly filled 5f shell has several states in r²SCAN, and a calculation can end in one that is up to 0.1 eV per atom above the lowest, with another gap and another ranking of the magnetic orders.", "The moments on neptunium are the spins alone, without the orbital moment, which opposes the spin and is usually as large or larger. The real moments on neptunium, and their order, may be quite different, or they may vanish.", "Neptunium has no stable isotope, so this crystal is radioactive.", "With spin–orbit coupling a gap in r²SCAN is usually too narrow, so it needn't be nearer the real one than the gap without.", "r²SCAN can choose the wrong magnetic order, or give one to a crystal that really has none."], "values": {"formation_energy_eV_per_atom": -4.0, "energy_above_hull_meV_per_atom": 0, "cohesive_energy_eV_per_atom": 5.58, "band_gap_eV": 1.55, "gap_is_direct": false, "least_direct_gap_eV": 1.57, "density_g_per_cm3": 6.81, "volume_Å3_per_atom": 15.27, "magnetic_order": "antiferromagnetic", "kind_of_order_is_decided_in_this_method": true, "net_moment_μB_per_formula_unit": 0.0, "formation_energy_with_spin_orbit_eV_per_atom": -4.005, "band_gap_with_spin_orbit_eV": 1.37, "dimensions_of_bonding": 3, "is_polar": false, "nearest_neighbours_Å": {"Np–F": 2.21}, "neighbours": {"Np1 and Np2": "8 F at 2.21 to 2.33 Å", "F1, F2, F3, F4, F5, F6 and F7": "2 Np at 2.21 to 2.33 Å (159 to 180° apart)"}, "lowest_mixture_of_other_formulas": [{"formula": "Np2F9", "space_group": "I-43m", "share_of_atoms": 0.733, "formation_energy_eV_per_atom": -3.766, "structure_is_by_analogy": true}, {"formula": "NpF3", "space_group": "P6_3cm", "share_of_atoms": 0.267, "formation_energy_eV_per_atom": -4.219, "structure_is_by_analogy": true}], "energy_above_that_mixture_meV_per_atom": -113}, "measured": ["Measured: density 6.8 g/cm³ (monoclinic, ZrF4 type).", "Measured: density 6.86 g/cm³ (298 K)."], "structure": {"cell": {"a": 12.68, "b": 10.819, "c": 8.328, "beta": 126.7}, "sites": [["Np", "4e", 0, 0.2152, 0.25], ["Np", "8f", 0.2061, 0.4276, 0.8313], ["F", "4c", 0.25, 0.25, 0], ["F", "4e", 0, 0.601, 0.25], ["F", "8f", 0.1068, 0.2943, 0.5726], ["F", "8f", 0.1202, 0.0557, 0.454], ["F", "8f", 0.1218, 0.3777, 0.2898], ["F", "8f", 0.1218, 0.1511, 0.1479], ["F", "8f", 0.2103, 0.4692, 0.106]], "relaxed_in": "r²SCAN", "before_relaxation": {"source": "a calculated one from the Materials Project", "space_group": "C2/c", "cell": {"a": 12.649, "b": 10.824, "c": 8.306, "beta": 126.84}, "sites": [["Np", "4e", 0, 0.2154, 0.25], ["Np", "8f", 0.2063, 0.4278, 0.8327], ["F", "4c", 0.25, 0.25, 0], ["F", "4e", 0, 0.6037, 0.25], ["F", "8f", 0.1068, 0.2945, 0.5717], ["F", "8f", 0.1186, 0.0552, 0.4545], ["F", "8f", 0.1207, 0.3793, 0.2871], ["F", "8f", 0.123, 0.1536, 0.1496], ["F", "8f", 0.2126, 0.4702, 0.1072]]}}, "notes_on_the_results": {"notes": ["Through its 8 F, each Np shares corners with 8 Np.", "The relaxed crystal is itself among the listed phases, one from the Materials Project, and the Materials Project or the COD lists a sample in its space group.", "The band gap is indirect, from the zone-boundary point k = (1, 0, −0.5) to a point near k = (0.35, 0, −0.17). The least direct gap lies at a point near k = (0.35, 0, −0.17). r²SCAN puts the filled 5f levels of neptunium too high and the empty ones too low, so the real gap may be much wider than r²SCAN's, as it was by 1.5 to 2 eV in our tests of three dioxides. Here k is in the reciprocal axes of the conventional cell."]}, "run_times": {"relaxation_and_ground_state": ["The learned potential PET-OMat, first guess at the structure, which DFT may not use (30 atoms): 13 s on 4 vCPUs (AMD EPYC).", "r²SCAN single point, 26 runs (spin-polarised): from 35 s (30 atoms, 24 k-points, light settings) to 8.9 min (60 atoms, 12 k-points, light settings) on 16 vCPUs (AMD EPYC), summing to 88 min.", "r²SCAN single point (30 atoms, 24 k-points, light settings): 79 s on 4 vCPUs (AMD EPYC).", "r²SCAN single point (30 atoms, 100 k-points, spin-polarised): 15 min on 32 vCPUs (AMD EPYC).", "r²SCAN relaxation (30 atoms, 24 k-points, spin-polarised, 7 steps): 3.3 min on 16 vCPUs (AMD EPYC).", "r²SCAN single point, with its SCF unconverged, 2 runs (30 atoms, spin-polarised): 3.8 min (24 k-points, light settings) and 12 min (100 k-points) on 16 vCPUs (AMD EPYC).", "r²SCAN single point with band energies, 3 runs (30 atoms, spin-polarised): from 2.4 min (18 k-points, bands at 12 k-points) to 6.7 min (100 k-points, bands at 67 k-points) on 16 vCPUs (AMD EPYC), summing to 15 min.", "r²SCAN+SOC single point with band energies, 2 runs (30 atoms, 18 k-points): 11 min (bands at 12 k-points) and 65 min (with a search for the band edges over many further k-points) on 16 vCPUs (AMD EPYC).", "Together these used 61 vCPU-hours."]}}